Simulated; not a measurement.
{"formula": "C10H10O12Zn2", "space_group": "P2_1/c", "property": "band gap", "method": {"name": "HSE06, without phonons or spin–orbit coupling, but for the values that name the coupling", "program": "dft", "known_error": "In our tests on crystals other than halides to which it gave 4 to 6 eV, HSE06 missed 14 measured band gaps by 0.4 eV on average, nearly always too narrow, and 28 edges of absorption by as much, either way."}, "notes": ["Coordinates of k are in the reciprocal axes of the conventional cell."], "values": {"band_gap_eV": 4.26, "gap_type": "direct", "valence_top_at": "zone-boundary point k = (0.5, 0, 0)", "conduction_bottom_at": "zone-boundary point k = (0.5, 0, 0)", "least_direct_gap_eV": 4.26, "band_gap_with_spin_orbit_eV": 4.26}, "structure": {"cell": {"a": 5.126, "b": 16.211, "c": 8.995, "beta": 116.25}, "sites": [["Zn", "4e", 0.0312, 0.1654, 0.3708], ["H", "4e", 0.0382, 0.0884, 0.6393], ["H", "4e", -0.0083, 0.6853, 0.8452], ["H", "4e", 0.3564, 0.0534, 0.5558], ["H", "4e", 0.3918, 0.6005, 0.6454], ["H", "4e", 0.4265, 0.6125, 0.9806], ["C", "4e", 0.0565, 0.0845, 0.026], ["C", "4e", 0.091, 0.1762, 0.0486], ["C", "4e", 0.2182, 0.5565, 0.5829], ["C", "4e", 0.2783, 0.0274, 0.1095], ["C", "4e", 0.4191, 0.554, 0.2775], ["O", "4e", 0.0621, 0.2156, 0.9216], ["O", "4e", 0.0715, 0.6374, 0.9189], ["O", "4e", 0.124, 0.2088, 0.1825], ["O", "4e", 0.2436, 0.503, 0.1789], ["O", "4e", 0.3722, 0.0913, 0.4743], ["O", "4e", 0.3557, 0.6285, 0.2891]], "relaxed_in": "r²SCAN+rVV10", "starting_structure": "a measured one from the Crystallography Open Database"}, "ground_state": {"method": "r²SCAN+rVV10", "program": "dft", "energy_above_hull_meV_per_atom": 109, "band_gap_eV": 3.28, "magnetic_order": "none"}, "notes_on_the_results": {"notes": ["Spin–orbit coupling doesn't change the gap in r²SCAN on this structure, and so is taken not to change HSE06's."]}, "run_times": {"this_property": ["HSE06 single point with band energies (68 atoms, 10 k-points, bands at 6 k-points): 40 s on 32 vCPUs (Intel Xeon).", "r²SCAN single point, 2 runs (68 atoms): 14 s (18 k-points) and 34 s (72 k-points) on 16 vCPUs (AMD EPYC).", "r²SCAN single point with band energies, 2 runs (68 atoms, 18 k-points): 26 s (bands at 24 k-points) and 30 s (bands at 58 k-points) on 16 vCPUs (AMD EPYC).", "r²SCAN+SOC single point with band energies (68 atoms, 18 k-points, with a search for the band edges over many further k-points): 38 s on 16 vCPUs (AMD EPYC).", "Together these used 59 vCPU-minutes.", "Of these, the runs added for a study of the band edges with spin–orbit coupling (methods run: r²SCAN, r²SCAN+SOC) used 38 vCPU-minutes.", "A calculation may also rest on runs that weren't added for it."]}}